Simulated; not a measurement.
{"film": "amorphous Ga₂O₃", "defect": "an oxygen vacancy", "series": "Oxygen vacancies in amorphous Ga₂O₃, from site to site", "method": "Plane-wave PAW DFT in our DFT code, at the one k-point (¼, ¼, ¼) and at the film's own fixed lattice. r²SCAN found the structures, with the middle of a smooth cutoff at 330 eV in the searches and then at 540 eV. HSE06, DD-PBE0 and HISS are single points at those structures, at 510 eV. DD-PBE0 has 1/ε∞ = 0.307 of exact exchange, by the film's calculated ε∞, and HISS is a double range-separated hybrid. An even number of electrons was relaxed without spin, and then tested for a lower magnetic state in r²SCAN, but in the hybrids only at saddles with a narrow gap. \"HSE06, relaxed\" is no single point, but has each structure converged again in HSE06. At each charge DFT relaxed starting structures about the site, and for a full shell that stayed there a learned potential proposed more. The lowest form at the site was taken, which needn't be the lowest in the cell. Where hops were searched, it then settled, step by step, into any lower minimum that it reaches with its electrons kept, either over less than 0.2 eV or, if that minimum is no hop away, by a way no higher than its lowest hop. Values are for the settled form unless they say otherwise. A vacancy lies at that O site of the perfect film which is left over when all O are matched to those by the least movement, so it can move while trapped electrons stay on some of the same metals. An ionised one often settles at another site, and its main level then includes that move. Annealing, which wasn't done, would let an ionised one find lower sites and the glass close up further about it, and so raise its levels. A formation energy has the Fermi level at the conduction edge, counts O from ½O₂ and H from ½H₂ at rest, and has Kumagai and Oba's correction for a charge's images. A level (q/q′) is the Fermi level at which those charges tie. Levels are counted from the same method's conduction edge in the perfect cell, with its atoms at rest, so a negative one is in the gap and a positive one in the band. That edge is at Γ, from a 2×2×2 mesh. Electrons that spread over more than a quarter of the atoms are the band's, and give no value. Atoms' shares and charges, lengths and harmonic wavenumbers are r²SCAN's. A free energy adds the ideal gas and three modes for each atom that comes or goes, and no other change in the film's vibrations or edges. To see whether the glass itself had relaxed, each full shell's form was undone, with any missing O put back in the best of up to 25 holes. A form one hop away wasn't, and may include such a gain. It's the end of one of the lowest few hops, and others may end lower. In, Ga and Zn count as bonded to O within 2.65, 2.35 and 2.5 Å, and to H within 2.45, 2.2 and 2.25. A bond to O is broken or made if it passes that by 0.15 Å on both sides. Coordinates are in Å from the O, the vacant site, the H or the middle of two H.", "film's_making": "The film is modelled by 8 cubic, periodic and stoichiometric cells of 180 atoms, with no surface and no hydrogen of their own. A learned potential cooled each from a melt, at 10 K/ps from 1,900 to 700 K, at no pressure. r²SCAN relaxed the cells to zero pressure, though a cube keeps a shear stress of about 1 GPa, and aged them: it put a vacancy (neutral, and +2) or a proton at each O, or a hydride beside each metal atom, relaxed, undid that and relaxed again, and kept any form that was over 0.04 eV lower with no O–O or metal–metal bond. A wider search can still find lower ones. A sputtered or ALD film isn't made so, and its structure may differ.", "known_errors": "At 34 sites r²SCAN's search was repeated with twice the effort and another seed. Of their 60 forms, 49 kept their energy within 0.05 eV. Seven came out lower, by up to 0.4 eV (about 30% of r²SCAN's gap), and four higher, by up to 0.75. Forms in five compositions were relaxed again in cells eight times as large, in r²SCAN at the lower cutoff and with no new search. Some bare vacancies then gave their electrons to the band, and fell by 0.4 to 1.5 eV (30% of r²SCAN's gap or more), so the small cell can hold forms that a film wouldn't. They were all three neutral ones whose filled level lay within 0.3 eV of the conduction edge, three of 13 from there to 0.7, and seven of nine at +1 within 0.6, but none of 13 deeper forms. With electrons kept at the defect, 39 levels moved by 0.05 eV (root mean square; 4% of that gap), and 81 formation energies by 0.06, but 20 others, in which more than five atoms move over 0.5 Å, by 0.18 (15%). At the same structures, 16 r²SCAN levels differed in VASP by 0.04 eV, and 40 formation energies by 0.07 (root mean squares; 3 and 5% of the gap). From each method's conduction edge, 29 levels lay on average 0.57 eV higher in r²SCAN than in the RPA with G₀W₀'s edge, and 0.40 higher in HSE06 (19 and 14% of G₀W₀'s gap). DD-PBE0's and HISS's differed from the RPA's by 2 and 5% of it (root mean squares), though their gaps are 17% wider. Where the ionised vacancy barely stays at its site, how far it settles depends on the search. ", "lab_check": "We found no measured thermodynamic level or formation energy of this defect in an amorphous film, so those and their trends with composition are unchecked. In crystalline ZnO, each method makes the vacancy deep, with no stable +1 charge, as is observed. Its filled level's depth there was 32% (1.0 eV) less than its absorption peak's energy in HSE06, which misses our bar of 0.8 eV, and 9 to 11% less in DD-PBE0 and HISS. With no bar set, 53 neutral vacancies' filled levels in amorphous InGaZnO₄ were compared with the mean optical depths of states in two sorts of transistor, which were put down to vacancies only by comparison with DFT. On average HSE06's were 17 and 31% too shallow, DD-PBE0's 36 and 13% too deep, and HISS's within 15%. HSE06's gap of amorphous InGaZnO₄ is 21% under measured ones, and DD-PBE0's and HISS's are 8 to 9% over.", "cell": {"atoms": "Ga72 O108", "side_Å": 12.87, "film's_density_g/cm³": 5.26}, "site": "cell 5, site 136 (Ga3), an O that was chosen at random, apart from its cell's others", "that_O_in_the_perfect_film": {"its_metals_(and_how_many_O_each_has)": "Ga at 1.83 Å (4 O), Ga at 1.91 Å (5 O), Ga at 1.92 Å (5 O)", "Bader_charge_e": -1.31, "electron's_potential_energy_over_the_mean_at_O_eV": -0.3, "atoms_within_3.5_Å_xyz": "O 0.00 0.00 0.00; Ga 1.36 -1.19 -0.24; Ga -1.71 -0.80 -0.30; Ga 0.53 1.82 -0.26; O -0.87 -2.06 -1.63; O -1.08 2.59 0.17; O -0.12 1.71 -2.31; O -2.69 0.24 1.04; O 2.04 -0.81 -1.95; O 1.46 2.05 1.54; O 2.86 -0.56 0.66; O 0.93 -2.93 0.19; O -2.63 -0.11 -1.79; O 2.21 2.18 -1.09; O -2.41 -2.17 0.81; Ga -2.37 1.96 1.34; Ga -1.46 0.69 -3.02"}, "cell's_gap_eV": {"r²SCAN": 2.28, "HSE06": 3.43, "DD-PBE0": 4.73, "HISS": 4.48, "HSE06, relaxed": 3.5}, "calculated_static_permittivity_in_the_correction": 11.1, "charges": [{"charge": "+2", "starting_structures": "29, of which 5 went to another place or bonding", "has_settled_at_another_O_site": {"its_metals_(and_how_many_O_each_has)": "Ga at 1.85 Å (4 O), Ga at 1.90 Å (4 O), Ga at 2.02 Å (5 O)", "Bader_charge_e": -1.3, "electron's_potential_energy_over_the_mean_at_O_eV": 0.22}, "from_the_chosen_site_Å": 2.77, "film's_change": {"furthest_move": "O by 2.70 Å", "move_over_0.5_Å": "1 O and 1 Ga", "bonds_broken": "2 Ga–O", "bonds_made": "4 Ga–O"}, "atoms_within_3.5_Å_xyz": "Ga 0.70 -1.77 0.26; O -1.25 -1.76 0.09; O -1.58 1.71 -0.10; Ga -0.93 1.49 1.61; O 1.59 -0.89 1.69; O 1.84 -1.26 -1.10; O 0.85 2.00 1.58; O -0.03 1.25 -2.38; Ga 2.25 0.82 1.35; O -1.45 -0.06 2.50; Ga -0.54 2.67 -1.32; O 2.84 1.29 -0.37; Ga -2.27 -1.51 1.68; Ga -3.13 0.84 -0.80; O -2.64 -0.30 -2.19; O -0.04 -1.55 -3.11", "formation_energy_eV": {"r²SCAN": 3.8, "HSE06": 4.2, "DD-PBE0": 5.41, "HISS": 5.49, "HSE06, relaxed": 4.24}, "of_which_the_images'_correction_in_r²SCAN_eV": 0.5, "formation_energy_at_the_chosen_site,_before_it_settles_eV": {"r²SCAN": 5.17, "HSE06": 5.51, "DD-PBE0": 6.7, "HISS": 6.78, "HSE06, relaxed": 5.55}}, {"charge": "+1", "starting_structures": "5, of which 1 gave electrons to the conduction band", "trapped_electrons": {"of_the_highest_filled_level": "Ga with 4 O has 26% (and gains 0.42 e), Ga with 4 O has 18% (and gains 0.25 e)", "closest_of_those_metals": "Ga–Ga at 3.00 Å, against 3.13 in the perfect film"}, "film's_change": {"furthest_move": "Ga by 1.70 Å", "move_over_0.5_Å": "1 Ga and 1 O", "bonds_broken": "1 Ga–O", "bonds_made": "3 Ga–O"}, "trapped_electrons'_Kohn–Sham_level_eV": {"r²SCAN": -1.24, "HSE06": -1.87, "DD-PBE0": -3.0, "HISS": -2.51, "HSE06, relaxed": -1.95}, "formation_energy_eV": {"r²SCAN": 5.21, "HSE06": 5.36, "DD-PBE0": 6.03, "HISS": 6.27, "HSE06, relaxed": 5.39}, "of_which_the_images'_correction_in_r²SCAN_eV": 0.09}, {"charge": "0", "starting_structures": "28, of which 5 gave electrons to the conduction band", "trapped_electrons": {"of_the_highest_filled_level": "Ga with 3 O has 24% (and gains 0.68 e), Ga with 4 O has 20% (and gains 0.52 e)", "closest_of_those_metals": "Ga–Ga at 2.52 Å, against 3.13 in the perfect film"}, "film's_change": {"furthest_move": "Ga by 1.73 Å", "move_over_0.5_Å": "1 Ga and 1 O", "bonds_broken": "1 Ga–O", "bonds_made": "3 Ga–O"}, "atoms_within_3.5_Å_xyz": "Ga 1.07 -0.92 -0.22; Ga 0.65 1.56 -0.06; O -0.60 -1.57 -1.13; Ga -2.09 -0.94 -0.32; O -0.96 2.51 0.19; O -2.54 0.17 1.12; O -0.17 1.60 -2.34; O 2.06 -0.76 -1.89; O 2.85 -0.61 0.73; O 1.02 -2.85 0.18; O 1.54 2.04 1.68; Ga -2.30 1.94 1.32; O 2.21 2.23 -1.08; O -2.81 -0.18 -1.84; Ga -1.52 0.57 -2.97", "trapped_electrons'_Kohn–Sham_level_eV": {"r²SCAN": -1.41, "HSE06": -2.11, "DD-PBE0": -3.24, "HISS": -2.74, "HSE06, relaxed": -2.22}, "formation_energy_eV": {"r²SCAN": 4.37, "HSE06": 4.15, "DD-PBE0": 4.24, "HISS": 4.51, "HSE06, relaxed": 4.14}, "a_lower_form_one_hop_away": {"hop": "the vacancy moves", "barrier_in_r²SCAN_eV": 1.57, "formation_energy_eV": {"r²SCAN": 3.86, "HSE06": 3.67, "DD-PBE0": 3.75, "HISS": 3.99, "HSE06, relaxed": 3.68}}}], "level_(+2/0)_from_the_conduction_edge_eV": {"r²SCAN": 0.28, "HSE06": -0.03, "DD-PBE0": -0.59, "HISS": -0.49, "HSE06, relaxed": -0.05}, "that_level_with_the_lower_forms_one_hop_away_eV": {"r²SCAN": 0.03, "HSE06": -0.26, "DD-PBE0": -0.83, "HISS": -0.75, "HSE06, relaxed": -0.28}, "stable_charge_at_the_conduction_edge,_before_any_hop": {"r²SCAN": "+2", "HSE06": "0", "DD-PBE0": "0", "HISS": "0", "HSE06, relaxed": "0"}, "those_methods_agree_on_it": false, "levels_with_every_charge_at_the_chosen_site_eV": {"(+2/0)": {"r²SCAN": -0.4, "HSE06": -0.68, "DD-PBE0": -1.23, "HISS": -1.14, "HSE06, relaxed": -0.71}, "(+2/+1)": {"r²SCAN": 0.04, "HSE06": -0.14, "DD-PBE0": -0.66, "HISS": -0.51, "HSE06, relaxed": -0.16}, "(+1/0)": {"r²SCAN": -0.83, "HSE06": -1.21, "DD-PBE0": -1.79, "HISS": -1.77, "HSE06, relaxed": -1.25}}, "correlation_energy_U_there,_the_second_electron's_level_less_the_first's_eV": {"r²SCAN": -0.87, "HSE06": -1.07, "DD-PBE0": -1.13, "HISS": -1.26, "HSE06, relaxed": -1.09}, "repeats": [{"method": "r²SCAN in VASP 6.6.1, with its usual PAW potentials (In_d, Ga_d, Zn, O and H), at 600 eV and at the same k-point and structures. Where a filled level lies within 0.5 eV of the conduction edge, the lower of a singlet and a triplet is taken. A charged cell's PBEsol start warns of BRMIX, as it begins from neutral atoms. The gases, the alignment, the gap and the edge are VASP's own, the last two from a run at Γ alone.", "cell's_gap_eV": 2.24, "formation_energy_by_charge_eV": {"+2": 3.75, "0": 4.45}, "level_(+2/0)_from_the_conduction_edge_eV": 0.35}, {"method": "Exact exchange with RPA correlation in our DFT code, on r²SCAN's orbitals, with a screening cutoff of 200 eV and at the same k-point and structures. The program warns of so coarse a mesh, but in one InGaZnO₄ cell a 2×2×2 one moved a level and two barriers by under 0.01 eV (about 1% of a barrier). The gap and the edge are G₀W₀'s, on r²SCAN, with a 2×2×2 mesh and a screening cutoff of 100 eV, and the images' correction is r²SCAN's.", "cell's_gap_eV": 4.18, "level_(+2/0)_from_the_conduction_edge_eV": -0.46}], "notes": ["At charge 0, the film doesn't go back once the defect is undone, but in r²SCAN stays 0.31 eV over where it began."], "note_on_the_runs": "A run of rough relaxations has up to four, with the time of all and the steps of the longest.", "run_times": ["rough r²SCAN relaxations of a search, in our DFT code, 47 runs (179 to 180 atoms): 56 to 812 s each on 8 vCPUs (AMD EPYC, Intel Xeon).", "relaxations with a learned potential, and not DFT, 2 runs (179 atoms): 6 to 8 s each on one shared H100.", "r²SCAN relaxation and single point, in our DFT code, 5 runs (179 to 180 atoms): 217 to 1,111 s each on 8 vCPUs (AMD EPYC).", "single points in HSE06, DD-PBE0, HISS, with the search for lower states, in our DFT code, 5 runs (179 to 180 atoms): 35 to 113 s each on one H200.", "HSE06 relaxation and single point, in our DFT code, 5 runs (179 to 180 atoms): 18 to 47 s each on one H200.", "rough r²SCAN relaxations of a search, in our DFT code, 3 runs (179 atoms): 152 to 429 s each on 4 vCPUs (AMD EPYC, Intel Xeon).", "the molecule O₂ in each method, in our DFT code (2 atoms): 46 s on one H200.", "r²SCAN force constants by finite differences, in our DFT code (180 atoms): 277 s on 8 vCPUs (AMD EPYC).", "single point with r²SCAN, then GW, in our DFT code (180 atoms): 33 s on one H200.", "single point with r²SCAN, then the RPA, in our DFT code, 2 runs (179 atoms): 81 to 85 s each on one H200.", "r²SCAN relaxation and single point, in our DFT code (180 atoms): 20 s on one H200.", "single points in r²SCAN, HSE06, DD-PBE0, HISS, with the search for lower states, in our DFT code (180 atoms): 137 s on one H200.", "single points in HSE06, with the search for lower states, in our DFT code (180 atoms): 42 s on one H200."]}